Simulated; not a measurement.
{"material": "amorphous SiO₂/largely crystalline HfO₂ with an oxide layer of 50% Dy and 50% Pa", "family": "dipole layers between amorphous silica and largely crystalline hafnia", "design": {"dopant": "Dy", "codopant": "Pa", "share": 50}, "added_cations_1e14_per_cm2": {"Dy": 3.63, "Pa": 3.63}, "method": "Learned potentials made this structure. NEP89 quenched the two films, and PET-MAD relaxed them, and then, with every mass set to 25 u, melted the middle of the stack at 5000 K, held it at 3200 K for 4.5 ps, cooled it to 1400 K in 9 ps and then to 100 K, and relaxed it. r²SCAN in our DFT code at 500 eV (PAW, Γ point, dipole correction) then relaxed it for up to 12 steps, towards 0.12 eV/Å. Atoms tagged 0 stayed where the potentials put them, and those tagged 2 moved as one body. The undoped stacks' and crystalline oxides' values were calculated beforehand in our DFT code, with the same PAW files. A threshold shift is the vacuum step of a blank, which is the same stack with a layer of HfO₂, less this stack's. The learned potential is poor for open 4f shells, so it melted Y in place of Dy, and only the DFT relaxation tells the two apart. There Dy is trivalent, with its 4f electrons held in the core, so their levels are left out of the gap.", "check_against_measurements": "This method missed its check: for six elements, differences between mean shifts were 0.32 V off, where 0.25 was allowed and predicting no change gives 0.44. That supports a large change's direction, and not its size. The other quantities are unchecked. Measured with Dy alone, in other stacks: about −0.25 V from a 1 nm cap, of which an unknown share reached the interface (Van Elshocht et al., Journal of Vacuum Science and Technology B 27, 209, 2009). No measured shift was compared for Pa.", "limits": "There is no silicon channel, gate metal or fixed charge, and the layer was put at the interface by hand. The potentials have no explicit long-range electrostatics. PET-MAD's energies favour large dipoles more than r²SCAN's do, so it probably exaggerates differences between layers. The slab's free faces can set its gap. The melt's height is fixed by an assumed volume for each oxide, which the added thickness mostly repeats.", "note": "This is one small glass. Its step scatters from glass to glass by 0.6 to 1.2 V, depending on the layer, so only the mean of many is a prediction. A state's shares are as our DFT code divides it among the atoms, and another division would give other shares.", "caution": "Some of these results are doubtful; see the notes after them.", "zero_of_the_shifts": "The blank only adds HfO₂ to HfO₂, which should shift nothing, yet its vacuum step lies 0.26 ± 0.05 V from that of the stack with no layer, for an unknown cause. So the zero of these shifts is unsure by about that much, and those from the blank were mostly more negative than the measured ones. This layer's mean shift is negative from the blank and positive from the stack with no layer, so the calculation doesn't show which way it moves a threshold.", "threshold_shift_of_all_cells_V": {"mean": -0.192, "standard_error": 0.068, "cells": 128, "mean_from_the_stack_with_no_layer": 0.073}, "r2SCAN": {"vacuum_step_hafnia_less_silica_eV": 0.117, "slab_gap_eV": 2.96, "highest_filled_state_shares": {"O": 0.95, "Si": 0.0, "Hf": 0.04, "Pa": 0.0, "Dy": 0.0}, "lowest_empty_state_shares": {"O": 0.1, "Si": 0.0, "Hf": 0.0, "Pa": 0.9, "Dy": 0.0}, "threshold_shift_V": -1.642, "largest_force_left_eV_per_angstrom": 0.098, "dopants": {"Dy": {"effective_coordination_number": 5.46, "oxygen_bond_angstrom": 2.281, "share_of_its_oxygens_on_Si": 0.52, "share_of_its_oxygens_on_Hf": 0.62}, "Pa": {"effective_coordination_number": 5.68, "oxygen_bond_angstrom": 2.181, "share_of_its_oxygens_on_Si": 0.15, "share_of_its_oxygens_on_Hf": 0.8}}, "Si_O_Si_bridges": 41, "oxygens_on_one_Si": 14, "O_O_bonds": 0}, "structure_from_the_learned_potentials": {"cell_angstrom": [10.5, 10.5, 29.0], "elements": "O Si Si O O O Si O O O O Si O Si Si O Si Si O O O Si Si O O O O O O O O O Si O O O Si Si O O O Si O O O O Si O Si O Si O O O O Si O O Si Si O O Si Si O O Si O Si O O O Hf O O Hf O O Hf O O O Hf Hf Hf O O Hf O O Hf O O Hf O O O Hf O O O O O O Hf Hf O O O O O O O O O O O Hf Hf O O O O O O Hf Hf O O Hf O O Hf Hf Hf O O O O Hf O Hf Hf Hf O O O O O O Pa O Pa O O O Dy Pa O Dy O O O Dy Dy O Pa O", "tags": "110111100111101011111011101101111001010000000011000001100111110010010000122122112221122122111222111111122111211212221221112122122211222221111221111111111111111111111111", "positions_angstrom": [[1.561, 2.498, 9.279], [1.477, 7.831, 9.163], [0.545, 3.571, 8.678], [2.685, 7.923, 15.283], [0.149, 4.559, 9.91], [7.351, 0.074, 12.272], [3.784, 0.42, 11.453], [4.433, 6.752, 5.091], [5.133, 9.379, 5.587], [8.744, 9.354, 10.416], [4.844, 5.553, 9.314], [9.868, 5.999, 10.329], [1.402, 8.641, 13.108], [8.955, 9.348, 6.728], [6.712, 6.744, 13.158], [5.259, 4.156, 5.147], [0.948, 2.954, 13.366], [7.348, 9.281, 11.304], [2.937, 6.763, 12.175], [4.828, 0.872, 10.266], [10.002, 6.06, 11.889], [8.358, 6.497, 7.981], [2.519, 8.324, 11.978], [3.918, 1.392, 12.708], [1.71, 1.941, 14.373], [4.256, 7.725, 7.529], [8.452, 6.175, 9.592], [1.604, 4.477, 13.308], [6.817, 6.023, 7.905], [7.146, 7.955, 12.181], [7.761, 6.588, 14.419], [6.566, 2.847, 12.277], [5.974, 0.223, 9.316], [9.848, 2.943, 7.704], [9.446, 10.3, 7.942], [6.702, 5.423, 12.237], [4.066, 5.213, 5.525], [1.126, 1.546, 10.539], [5.896, 3.523, 7.558], [5.955, 1.586, 5.632], [10.474, 4.151, 5.414], [6.244, 3.152, 6.012], [1.408, 8.662, 7.765], [2.59, 8.597, 5.524], [10.284, 9.016, 5.802], [8.441, 7.936, 7.302], [5.989, 4.149, 11.511], [10.128, 1.035, 10.211], [6.064, 0.06, 6.246], [7.864, 3.404, 5.825], [1.165, 8.214, 6.232], [2.559, 4.74, 5.078], [1.379, 4.453, 7.581], [7.49, 0.905, 9.317], [2.306, 0.522, 10.75], [1.242, 4.994, 6.029], [0.971, 6.608, 6.06], [2.513, 6.534, 9.158], [1.212, 8.363, 14.724], [8.956, 0.161, 9.46], [6.227, 9.294, 10.079], [6.633, 4.035, 9.99], [9.262, 3.897, 6.489], [3.867, 6.323, 8.318], [1.844, 8.578, 10.507], [5.434, 0.229, 7.745], [4.122, 8.143, 5.93], [0.079, 7.114, 9.37], [6.134, 4.733, 8.619], [9.126, 5.378, 7.131], [7.634, 10.082, 6.088], [3.843, 5.244, 7.124], [4.032, 2.01, 14.601], [5.696, 7.792, 22.106], [5.695, 0.015, 21.912], [1.283, 0.921, 16.321], [9.196, 7.792, 22.104], [7.448, 5.306, 23.867], [0.635, 5.768, 16.971], [4.272, 3.88, 14.884], [9.198, 0.015, 21.913], [0.445, 2.865, 23.917], [9.196, 4.013, 23.494], [9.227, 1.559, 18.958], [6.337, 7.058, 16.065], [3.945, 5.306, 23.867], [9.194, 2.541, 22.104], [3.547, 4.006, 17.016], [3.945, 8.114, 23.919], [7.445, 2.864, 23.922], [8.833, 8.367, 18.853], [0.424, 6.074, 20.382], [1.441, 4.399, 18.257], [9.197, 9.262, 23.496], [0.446, 8.114, 23.919], [0.446, 0.056, 23.87], [7.465, 1.457, 20.17], [1.559, 10.091, 19.745], [10.365, 1.748, 17.245], [3.112, 2.019, 16.488], [9.62, 4.698, 16.136], [6.653, 3.97, 19.768], [3.412, 9.147, 19.654], [0.445, 5.306, 23.867], [2.196, 4.012, 23.494], [7.875, 3.802, 16.855], [2.017, 10.231, 17.783], [2.022, 6.935, 18.16], [7.446, 0.055, 23.869], [3.973, 6.597, 20.321], [7.363, 9.081, 20.067], [9.197, 5.266, 21.91], [9.088, 3.631, 18.712], [2.196, 0.015, 21.912], [5.696, 5.266, 21.911], [5.696, 2.541, 22.107], [0.111, 8.846, 19.664], [5.696, 4.012, 23.494], [7.445, 6.677, 22.394], [4.528, 6.096, 16.612], [7.569, 3.432, 14.932], [5.619, 0.207, 18.199], [2.196, 2.54, 22.104], [8.819, 10.244, 18.134], [3.946, 2.865, 23.92], [3.945, 1.426, 22.395], [9.19, 5.271, 19.794], [7.446, 8.114, 23.921], [2.195, 5.266, 21.911], [2.196, 9.262, 23.495], [0.41, 1.232, 20.14], [5.467, 7.716, 18.459], [0.445, 6.676, 22.393], [5.697, 9.262, 23.496], [0.444, 1.426, 22.394], [2.195, 7.792, 22.103], [3.946, 0.056, 23.87], [2.153, 5.027, 15.903], [4.341, 1.359, 20.222], [2.259, 5.605, 19.678], [3.834, 4.37, 19.055], [7.445, 1.426, 22.396], [3.945, 6.677, 22.393], [5.828, 2.165, 19.145], [5.386, 6.914, 14.065], [9.851, 3.063, 13.54], [0.731, 9.748, 15.376], [5.494, 3.387, 17.442], [1.215, 2.598, 11.766], [7.787, 8.256, 16.996], [7.669, 1.745, 13.655], [0.296, 7.027, 15.074], [5.404, 9.369, 19.982], [7.083, 5.582, 17.348], [4.38, 4.227, 11.644], [7.65, 6.544, 20.125], [3.416, 5.919, 14.385], [7.025, 10.362, 16.588], [7.546, 1.899, 17.555], [9.601, 5.379, 14.005], [8.397, 0.361, 15.042], [5.453, 8.886, 16.05], [3.791, 9.357, 11.97], [2.418, 4.825, 11.277], [3.492, 8.306, 17.308], [9.614, 6.527, 18.255], [5.688, 5.642, 19.193], [5.831, 1.174, 14.953]]}, "structure_after_r2SCAN": {"cell_angstrom": [10.5, 10.5, 29.0], "elements": "O Si Si O O O Si O O O O Si O Si Si O Si Si O O O Si Si O O O O O O O O O Si O O O Si Si O O O Si O O O O Si O Si O Si O O O O Si O O Si Si O O Si Si O O Si O Si O O O Hf O O Hf O O Hf O O O Hf Hf Hf O O Hf O O Hf O O Hf O O O Hf O O O O O O Hf Hf O O O O O O O O O O O Hf Hf O O O O O O Hf Hf O O Hf O O Hf Hf Hf O O O O Hf O Hf Hf Hf O O O O O O Pa O Pa O O O Dy Pa O Dy O O O Dy Dy O Pa O", "tags": "110111100111101011111011101101111001010000000011000001100111110010010000122122112221122122111222111111122111211212221221112122122211222221111221111111111111111111111111", "positions_angstrom": [[1.614, 2.499, 9.185], [1.466, 7.822, 9.147], [0.545, 3.571, 8.678], [2.955, 7.97, 15.14], [0.139, 4.534, 9.909], [7.47, 0.136, 12.198], [3.87, 0.419, 11.385], [4.433, 6.752, 5.091], [5.133, 9.379, 5.587], [8.854, 9.395, 10.375], [4.829, 5.535, 9.312], [9.891, 5.998, 10.307], [1.535, 8.729, 13.052], [8.955, 9.348, 6.728], [6.933, 6.775, 13.091], [5.259, 4.156, 5.147], [1.166, 3.008, 13.262], [7.462, 9.329, 11.263], [3.021, 6.804, 12.081], [4.905, 0.921, 10.218], [10.109, 6.119, 11.848], [8.358, 6.497, 7.981], [2.592, 8.356, 11.897], [4.037, 1.331, 12.669], [1.922, 2.015, 14.275], [4.256, 7.725, 7.529], [8.461, 6.17, 9.591], [1.761, 4.542, 13.197], [6.817, 6.023, 7.905], [7.316, 7.975, 12.092], [8.002, 6.651, 14.328], [6.609, 2.86, 12.278], [6.046, 0.254, 9.291], [9.848, 2.943, 7.704], [9.446, 10.3, 7.942], [6.908, 5.436, 12.19], [4.066, 5.213, 5.525], [1.236, 1.569, 10.469], [5.896, 3.523, 7.558], [5.955, 1.586, 5.632], [10.474, 4.151, 5.414], [6.244, 3.152, 6.012], [1.408, 8.662, 7.765], [2.59, 8.597, 5.524], [10.284, 9.016, 5.802], [8.441, 7.936, 7.302], [6.089, 4.192, 11.531], [10.202, 1.101, 10.18], [6.064, 0.06, 6.246], [7.864, 3.404, 5.825], [1.165, 8.214, 6.232], [2.559, 4.74, 5.078], [1.379, 4.453, 7.581], [7.551, 0.959, 9.28], [2.395, 0.521, 10.667], [1.242, 4.994, 6.029], [0.971, 6.608, 6.06], [2.52, 6.534, 9.158], [1.451, 8.401, 14.662], [9.018, 0.216, 9.448], [6.333, 9.328, 10.039], [6.65, 4.041, 9.981], [9.262, 3.897, 6.489], [3.867, 6.323, 8.318], [1.811, 8.59, 10.475], [5.434, 0.229, 7.745], [4.122, 8.143, 5.93], [0.087, 7.065, 9.282], [6.134, 4.733, 8.619], [9.126, 5.378, 7.131], [7.634, 10.082, 6.088], [3.843, 5.244, 7.124], [4.376, 2.087, 14.49], [6.061, 7.886, 21.918], [6.06, 0.11, 21.724], [1.61, 0.989, 16.176], [9.561, 7.886, 21.916], [7.813, 5.4, 23.679], [0.968, 5.821, 16.828], [4.594, 3.955, 14.709], [9.563, 0.109, 21.725], [0.81, 2.959, 23.729], [9.561, 4.107, 23.306], [9.584, 1.642, 18.828], [6.601, 7.14, 15.993], [4.31, 5.4, 23.679], [9.559, 2.635, 21.916], [3.886, 4.109, 16.872], [4.31, 8.208, 23.731], [7.81, 2.958, 23.735], [9.2, 8.464, 18.682], [0.774, 6.175, 20.19], [1.805, 4.47, 18.122], [9.562, 9.356, 23.308], [0.812, 8.208, 23.731], [0.812, 0.151, 23.682], [7.807, 1.526, 19.993], [1.962, 10.212, 19.571], [10.725, 1.81, 17.123], [3.458, 2.105, 16.317], [9.958, 4.717, 16.042], [7.032, 4.042, 19.579], [3.769, 9.199, 19.469], [0.81, 5.401, 23.679], [2.562, 4.106, 23.306], [8.172, 3.881, 16.724], [2.439, 10.337, 17.613], [2.361, 6.998, 17.981], [7.811, 0.149, 23.682], [4.332, 6.683, 20.132], [7.715, 9.147, 19.88], [9.563, 5.36, 21.722], [9.441, 3.696, 18.573], [2.562, 0.109, 21.724], [6.062, 5.36, 21.723], [6.062, 2.635, 21.919], [0.495, 8.99, 19.426], [6.062, 4.107, 23.306], [7.81, 6.771, 22.206], [4.828, 6.12, 16.504], [7.901, 3.624, 14.766], [6.005, 0.272, 18.034], [2.562, 2.635, 21.917], [9.125, 10.339, 17.955], [4.311, 2.959, 23.732], [4.311, 1.52, 22.207], [9.533, 5.36, 19.623], [7.812, 8.208, 23.733], [2.56, 5.36, 21.723], [2.561, 9.356, 23.307], [0.787, 1.341, 19.963], [5.818, 7.797, 18.255], [0.81, 6.77, 22.205], [6.062, 9.357, 23.308], [0.81, 1.52, 22.206], [2.561, 7.887, 21.915], [4.311, 0.15, 23.683], [2.462, 5.055, 15.745], [4.706, 1.379, 20.021], [2.609, 5.689, 19.521], [4.204, 4.436, 18.917], [7.81, 1.521, 22.208], [4.31, 6.771, 22.205], [6.188, 2.25, 18.957], [5.616, 6.972, 13.99], [10.059, 3.084, 13.377], [0.986, 9.772, 15.355], [5.851, 3.476, 17.268], [1.431, 2.644, 11.664], [8.127, 8.354, 16.82], [7.95, 1.866, 13.523], [0.558, 7.051, 14.991], [5.762, 9.489, 19.81], [7.421, 5.67, 17.231], [4.494, 4.342, 11.724], [7.99, 6.62, 19.961], [3.668, 5.954, 14.214], [7.404, 10.417, 16.434], [7.882, 1.973, 17.385], [9.786, 5.378, 13.958], [8.717, 0.518, 14.852], [5.79, 8.992, 15.89], [3.899, 9.336, 11.805], [2.551, 4.887, 11.176], [3.806, 8.404, 17.177], [9.949, 6.618, 18.086], [6.023, 5.711, 19.069], [6.2, 1.295, 14.84]]}, "notes_on_the_results": {"known_limit": "Where our DFT code holds a lanthanide's 4f shell in the core, it uses pslibrary's PAW files with an added f projector. That projector was set by agreement with VASP, so a repeat in VASP isn't wholly independent. "}, "run_times": ["melt and quench of 2 cells with the learned potential PET-MAD, 64 runs (168 atoms): 2,068 to 5,717 s each on 4 vCPUs (AMD EPYC, Intel Xeon).", "r²SCAN relaxation in our DFT code, 128 runs (168 atoms): 324 to 1,745 s each on 16 vCPUs (AMD EPYC, Intel Xeon).", "HSE06 single point in our DFT code, 4 runs (168 atoms): 558 to 1,203 s each on 16 vCPUs (AMD EPYC, Intel Xeon)."]}